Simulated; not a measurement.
{"formula": "CaZr2Ir3", "space_group": "P4/mmm", "property": "Mössbauer parameters", "of": {"nucleus": "193Ir"}, "method": {"name": "r²SCAN", "program": "dft", "known_error": "These runs use's own PAW data, which differ from the ground state's."}, "notes": ["Spin–orbit coupling is left out, which can move the gradients at and beside Ir. In our tests it moved some heavy elements' by next to nothing, and Bi's in Bi₂Se₃ by over half."], "caution": "Some of these results are doubtful; see the notes after them.", "values": {"sites": {"Ir1": {"isomer_shift_mm_per_s": 1.25, "quadrupole_splitting_mm_per_s": -0.62, "Vzz_1e21_V_per_m2": -4.02, "asymmetry": 0, "Vzz_axis": "along c (towards a neighbouring Ir)"}, "Ir2": {"isomer_shift_mm_per_s": 1.39, "quadrupole_splitting_mm_per_s": -0.29, "Vzz_1e21_V_per_m2": -1.86, "asymmetry": 0, "Vzz_axis": "along c"}}, "mean_isomer_shift_mm_per_s": 1.34}, "structure": {"cell": {"a": 3.257, "c": 10.62}, "sites": [["Ca", "1a", 0, 0, 0], ["Zr", "2g", 0, 0, 0.337], ["Ir", "1d", 0.5, 0.5, 0.5], ["Ir", "2h", 0.5, 0.5, 0.1995]], "relaxed_in": "r²SCAN", "starting_structure": "a calculated one from the Alexandria database"}, "ground_state": {"method": "r²SCAN", "program": "dft", "energy_above_hull_meV_per_atom": 18, "magnetic_order": "none"}, "notes_on_the_results": {"notes": ["The parameters are for atoms at rest. Velocities are for the γ ray of 73 keV. The splitting has the sign of eQVzz, for the ground level's tabulated quadrupole moment Q of +751 mb (Stone, IAEA, INDC(NDS)-0833, 2021). A site's number counts its element's sites in the structure's order.", "At Ir1, a coarser mesh of k-points changes the quadrupole splitting by 0.05 mm/s.", "At Ir2, a coarser mesh of k-points changes the quadrupole splitting by 0.05 mm/s.", "By Löwdin's projections in the DFT code, Ir1's d orbitals hold 8.07 electrons, and dxy + dx²−y² − (dxz + dyz)/2 − dz² is −0.04, with z along the axis of Vzz; Ir2's d orbitals hold 8.09 electrons, and dxy + dx²−y² − (dxz + dyz)/2 − dz² is −0.15, with z along the axis of Vzz. These counts move charge from anions to cations, so they compare only between sites with like neighbours, and to about 0.03 electron. A positive imbalance makes Vzz more positive, but uneven p orbitals, which aren't counted, often outweigh it.", "The isomer shift is against Ir metal, from the density at the nucleus by a straight line that is fitted to the measured shifts of 7 sites. So few sites make the known error itself unsure, and five of them are complex ions, which we calculated in salts of our own choice."]}, "run_times": {"this_property": ["r²SCAN single point with electric field gradients (6 atoms, 3,380 k-points): 42 s on 4 vCPUs (Intel Xeon).", "r²SCAN single point with electric field gradients on a coarser k-mesh as a check (6 atoms, 1,568 k-points): 43 s on 4 vCPUs (Intel Xeon).", "r²SCAN single point (6 atoms, 768 k-points): 14 s on 4 vCPUs (AMD EPYC).", "Together these used 6.6 vCPU-minutes."]}}